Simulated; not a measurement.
{"material": "amorphous Mg₀.₇P₀.₃O₁.₄₅ on 4H-SiC", "family": "amorphous insulators on GaN and silicon carbide", "design": {"channel": "4H-SiC", "host": "Mg", "guest": "P", "share": 0.3, "nitrogen": 0}, "what": "one periodic stack of amorphous Mg₀.₇P₀.₃O₁.₄₅ and 4H-SiC(0001), with two interfaces", "formula": "Mg32C120H24O79P14Si120", "method": "Quenched from the melt with the learned potential PET-MAD, and partly relaxed in r²SCAN with the channel's inner planes held. The barriers use this stack's line-up, HSE06 edges for the channel, and dielectric-dependent PBE0 edges for the vibrating glass. The channel is two mirrored halves, whose backs are capped with hydrogen and face each other across a gap.", "check_against_measurements": {"summary": "Barriers for holes were compared with 18 photoemission values from three groups, mostly of simple oxides on GaN. A change of insulator within one group's values was 0.63 eV off, against 1.03 eV for predicting no change, but among the metal oxides alone it was hardly better than predicting no change. Barriers for electrons failed the same check (1.6 eV off, no better than no change), and oxynitrides, the interface's own dipole and the other properties are unchecked.", "properties": {"barrier for holes": {"bar": "missed, with an error in a change of 0.63 eV, where 0.5 was allowed and predicting no change gives 1.03", "least_change_taken_as_resolved": "0.65 eV"}}, "failed": {"barrier for electrons": "an error in a change of 1.63 eV, against a bar of 0.50 and 1.60 for predicting no change"}}, "known_limit": "Against 12 measured cases on GaN and SiC, ten of this method's conduction edges were within about 0.8 eV, as often high as low. MgO's was about 3 eV too low, and that of an oxide of Al and Ti 1.5 eV too high. So a change in the barrier for electrons between insulators was no better than predicting none.", "caveats": ["By our own rule, a cell is partly crystallised if its cations' strongest Bragg peak is over half a perfect crystal's. Glassy ones have 0.15 to 0.4 of it, and some lie between.", "The hybrid's gaps of these glasses can miss those of real films by about 2 eV either way. Silica's is 9.9 eV against a measured 8.9 (Afanas'ev and Stesmans, 2000), and MgO's barriers on GaN are 2.3 eV for holes and 0.1 for electrons, against a measured 1.2 and 2.8 (Supardan and colleagues, 2019)."], "why_null": "On GaN, this method put the conduction edge about 3 eV too low for MgO, and 1.5 eV too high for an oxide of Al and Ti, so it gives no barrier for electrons for insulators like those.", "quench_ps": 14.1, "partly_crystallised": false, "strongest_bragg_peak_of_the_cations": 0.224, "barriers_ev": {"electrons": null, "holes": 2.634}, "r2scan_gap_at_one_k_point_ev": 2.685, "largest_force_left_ev_angstrom": 0.104, "structure_from_learned_potential": {"lattice_angstrom": [[9.228, 5.328, 0.0], [-9.228, 5.328, 0.0], [0.0, 0.0, 45.585]], "sites_fractional": [["Si", 0.9979, 0.4988, 0.6026], ["Si", 0.1635, 0.8398, 0.6023], ["Si", 0.9995, 0.0007, 0.5999], ["Si", 0.1609, 0.331, 0.6022], ["Si", 0.3373, 0.6705, 0.6017], ["Si", 0.3337, 0.1727, 0.6012], ["Si", 0.4956, 0.5049, 0.6012], ["Si", 0.6739, 0.8339, 0.6019], ["Si", 0.5081, 0.0082, 0.6018], ["Si", 0.6629, 0.3384, 0.6011], ["Si", 0.8267, 0.6623, 0.6016], ["Si", 0.8312, 0.1703, 0.6003], ["C", 0.1678, 0.6714, 0.5903], ["C", 0.3356, 0.0027, 0.5892], ["C", 0.1654, 0.1677, 0.5871], ["C", 0.3286, 0.501, 0.5878], ["C", 0.5039, 0.8378, 0.5889], ["C", 0.4976, 0.3391, 0.5872], ["C", 0.6635, 0.6647, 0.5867], ["C", 0.8352, 0.0048, 0.5874], ["C", 0.6668, 0.1719, 0.5867], ["C", 0.834, 0.5006, 0.5873], ["C", 0.9966, 0.8324, 0.5874], ["C", 0.9986, 0.3347, 0.5875], ["Si", 0.1667, 0.6676, 0.5469], ["Si", 0.3338, 0.0002, 0.5465], ["Si", 0.1664, 0.1671, 0.5459], ["Si", 0.3325, 0.5, 0.5461], ["Si", 0.5007, 0.8341, 0.5465], ["Si", 0.4998, 0.3351, 0.546], ["Si", 0.6658, 0.6657, 0.5458], ["Si", 0.8338, 0.0009, 0.5459], ["Si", 0.6667, 0.1676, 0.5456], ["Si", 0.8334, 0.4999, 0.5462], ["Si", 0.9993, 0.8328, 0.5459], ["Si", 0.9995, 0.3334, 0.5461], ["C", 0.1667, 0.5, 0.5322], ["C", 0.3333, 0.8333, 0.5322], ["C", 0.1667, 1.0, 0.5322], ["C", 0.3333, 0.3333, 0.5322], ["C", 0.5, 0.6667, 0.5322], ["C", 0.5, 0.1667, 0.5322], ["C", 0.6667, 0.5, 0.5322], ["C", 0.8333, 0.8333, 0.5322], ["C", 0.6667, 1.0, 0.5322], ["C", 0.8333, 0.3333, 0.5322], ["C", 0.0, 0.6667, 0.5322], ["C", 0.0, 0.1667, 0.5322], ["Si", 0.1667, 0.5, 0.4907], ["Si", 0.3333, 0.8333, 0.4907], ["Si", 0.1667, 1.0, 0.4907], ["Si", 0.3333, 0.3333, 0.4907], ["Si", 0.5, 0.6667, 0.4907], ["Si", 0.5, 0.1667, 0.4907], ["Si", 0.6667, 0.5, 0.4907], ["Si", 0.8333, 0.8333, 0.4907], ["Si", 0.6667, 1.0, 0.4907], ["Si", 0.8333, 0.3333, 0.4907], ["Si", 0.0, 0.6667, 0.4907], ["Si", 0.0, 0.1667, 0.4907], ["C", 0.1667, 0.6667, 0.4769], ["C", 0.3333, 0.0, 0.4769], ["C", 0.1667, 0.1667, 0.4769], ["C", 0.3333, 0.5, 0.4769], ["C", 0.5, 0.8333, 0.4769], ["C", 0.5, 0.3333, 0.4769], ["C", 0.6667, 0.6667, 0.4769], ["C", 0.8333, 0.0, 0.4769], ["C", 0.6667, 0.1667, 0.4769], ["C", 0.8333, 0.5, 0.4769], ["C", 0.0, 0.8333, 0.4769], ["C", 0.0, 0.3333, 0.4769], ["Si", 0.1667, 0.6667, 0.4355], ["Si", 0.3333, 0.0, 0.4355], ["Si", 0.1667, 0.1667, 0.4355], ["Si", 0.3333, 0.5, 0.4355], ["Si", 0.5, 0.8333, 0.4355], ["Si", 0.5, 0.3333, 0.4355], ["Si", 0.6667, 0.6667, 0.4355], ["Si", 0.8333, 0.0, 0.4355], ["Si", 0.6667, 0.1667, 0.4355], ["Si", 0.8333, 0.5, 0.4355], ["Si", 0.0, 0.8333, 0.4355], ["Si", 0.0, 0.3333, 0.4355], ["C", 1.0, 0.5, 0.4218], ["C", 0.1667, 0.8333, 0.4218], ["C", 0.0, 0.0, 0.4218], ["C", 0.1667, 0.3333, 0.4218], ["C", 0.3333, 0.6667, 0.4218], ["C", 0.3333, 0.1667, 0.4218], ["C", 0.5, 0.5, 0.4218], ["C", 0.6667, 0.8333, 0.4218], ["C", 0.5, 1.0, 0.4218], ["C", 0.6667, 0.3333, 0.4218], ["C", 0.8333, 0.6667, 0.4218], ["C", 0.8333, 0.1667, 0.4218], ["Si", 1.0, 0.5, 0.3802], ["Si", 0.1667, 0.8333, 0.3802], ["Si", 0.0, 0.0, 0.3802], ["Si", 0.1667, 0.3333, 0.3802], ["Si", 0.3333, 0.6667, 0.3802], ["Si", 0.3333, 0.1667, 0.3802], ["Si", 0.5, 0.5, 0.3802], ["Si", 0.6667, 0.8333, 0.3802], ["Si", 0.5, 1.0, 0.3802], ["Si", 0.6667, 0.3333, 0.3802], ["Si", 0.8333, 0.6667, 0.3802], ["Si", 0.8333, 0.1667, 0.3802], ["C", 0.1667, 0.6667, 0.3664], ["C", 0.3333, 0.0, 0.3664], ["C", 0.1667, 0.1667, 0.3664], ["C", 0.3333, 0.5, 0.3664], ["C", 0.5, 0.8333, 0.3664], ["C", 0.5, 0.3333, 0.3664], ["C", 0.6667, 0.6667, 0.3664], ["C", 0.8333, 0.0, 0.3664], ["C", 0.6667, 0.1667, 0.3664], ["C", 0.8333, 0.5, 0.3664], ["C", 0.0, 0.8333, 0.3664], ["C", 0.0, 0.3333, 0.3664], ["H", 0.1667, 0.6667, 0.3429], ["H", 0.3333, 0.0, 0.3429], ["H", 0.1667, 0.1667, 0.3429], ["H", 0.3333, 0.5, 0.3429], ["H", 0.5, 0.8333, 0.3429], ["H", 0.5, 0.3333, 0.3429], ["H", 0.6667, 0.6667, 0.3429], ["H", 0.8333, 0.0, 0.3429], ["H", 0.6667, 0.1667, 0.3429], ["H", 0.8333, 0.5, 0.3429], ["H", 0.0, 0.8333, 0.3429], ["H", 0.0, 0.3333, 0.3429], ["Si", 0.0008, 0.5034, 0.0032], ["Si", 0.1665, 0.8342, 0.0032], ["Si", 0.0007, 0.0035, 0.9995], ["Si", 0.1698, 0.3327, 1.0], ["Si", 0.3368, 0.6672, 0.9992], ["Si", 0.3318, 0.1672, 0.9999], ["Si", 0.501, 0.502, 0.9993], ["Si", 0.6709, 0.837, 0.9995], ["Si", 0.4988, 0.0016, 0.9991], ["Si", 0.6652, 0.3344, 0.9978], ["Si", 0.8363, 0.6686, 0.0023], ["Si", 0.8304, 0.1638, 0.9982], ["C", 0.1698, 0.6682, 0.0145], ["C", 0.3323, 0.0001, 0.0141], ["C", 0.1665, 0.1669, 0.0144], ["C", 0.3346, 0.5012, 0.0138], ["C", 0.5013, 0.8346, 0.0129], ["C", 0.5009, 0.3345, 0.0129], ["C", 0.6696, 0.6685, 0.0135], ["C", 0.8348, 0.0023, 0.0139], ["C", 0.6669, 0.1693, 0.0127], ["C", 0.8322, 0.4999, 0.0139], ["C", 0.0003, 0.8353, 0.0143], ["C", 0.9998, 0.334, 0.0124], ["Si", 0.168, 0.667, 0.056], ["Si", 0.3335, 0.0003, 0.0555], ["Si", 0.1667, 0.167, 0.0553], ["Si", 0.3338, 0.5001, 0.0551], ["Si", 0.5004, 0.8337, 0.0547], ["Si", 0.5001, 0.3334, 0.0547], ["Si", 0.6671, 0.6671, 0.0553], ["Si", 0.8334, 0.0007, 0.0551], ["Si", 0.6666, 0.1671, 0.0545], ["Si", 0.8322, 0.4992, 0.0557], ["Si", 0.9998, 0.8342, 0.0559], ["Si", 0.9996, 0.3329, 0.0549], ["C", 0.1667, 0.5, 0.0689], ["C", 0.3333, 0.8333, 0.0689], ["C", 0.1667, 1.0, 0.0689], ["C", 0.3333, 0.3333, 0.0689], ["C", 0.5, 0.6667, 0.0689], ["C", 0.5, 0.1667, 0.0689], ["C", 0.6667, 0.5, 0.0689], ["C", 0.8333, 0.8333, 0.0689], ["C", 0.6667, 1.0, 0.0689], ["C", 0.8333, 0.3333, 0.0689], ["C", 0.0, 0.6667, 0.0689], ["C", 0.0, 0.1667, 0.0689], ["Si", 0.1667, 0.5, 0.1105], ["Si", 0.3333, 0.8333, 0.1105], ["Si", 0.1667, 1.0, 0.1105], ["Si", 0.3333, 0.3333, 0.1105], ["Si", 0.5, 0.6667, 0.1105], ["Si", 0.5, 0.1667, 0.1105], ["Si", 0.6667, 0.5, 0.1105], ["Si", 0.8333, 0.8333, 0.1105], ["Si", 0.6667, 1.0, 0.1105], ["Si", 0.8333, 0.3333, 0.1105], ["Si", 0.0, 0.6667, 0.1105], ["Si", 0.0, 0.1667, 0.1105], ["C", 0.1667, 0.6667, 0.1243], ["C", 0.3333, 0.0, 0.1243], ["C", 0.1667, 0.1667, 0.1243], ["C", 0.3333, 0.5, 0.1243], ["C", 0.5, 0.8333, 0.1243], ["C", 0.5, 0.3333, 0.1243], ["C", 0.6667, 0.6667, 0.1243], ["C", 0.8333, 0.0, 0.1243], ["C", 0.6667, 0.1667, 0.1243], ["C", 0.8333, 0.5, 0.1243], ["C", 0.0, 0.8333, 0.1243], ["C", 0.0, 0.3333, 0.1243], ["Si", 0.1667, 0.6667, 0.1657], ["Si", 0.3333, 0.0, 0.1657], ["Si", 0.1667, 0.1667, 0.1657], ["Si", 0.3333, 0.5, 0.1657], ["Si", 0.5, 0.8333, 0.1657], ["Si", 0.5, 0.3333, 0.1657], ["Si", 0.6667, 0.6667, 0.1657], ["Si", 0.8333, 0.0, 0.1657], ["Si", 0.6667, 0.1667, 0.1657], ["Si", 0.8333, 0.5, 0.1657], ["Si", 0.0, 0.8333, 0.1657], ["Si", 0.0, 0.3333, 0.1657], ["C", 1.0, 0.5, 0.1794], ["C", 0.1667, 0.8333, 0.1794], ["C", 0.0, 0.0, 0.1794], ["C", 0.1667, 0.3333, 0.1794], ["C", 0.3333, 0.6667, 0.1794], ["C", 0.3333, 0.1667, 0.1794], ["C", 0.5, 0.5, 0.1794], ["C", 0.6667, 0.8333, 0.1794], ["C", 0.5, 1.0, 0.1794], ["C", 0.6667, 0.3333, 0.1794], ["C", 0.8333, 0.6667, 0.1794], ["C", 0.8333, 0.1667, 0.1794], ["Si", 1.0, 0.5, 0.2209], ["Si", 0.1667, 0.8333, 0.2209], ["Si", 0.0, 0.0, 0.2209], ["Si", 0.1667, 0.3333, 0.2209], ["Si", 0.3333, 0.6667, 0.2209], ["Si", 0.3333, 0.1667, 0.2209], ["Si", 0.5, 0.5, 0.2209], ["Si", 0.6667, 0.8333, 0.2209], ["Si", 0.5, 1.0, 0.2209], ["Si", 0.6667, 0.3333, 0.2209], ["Si", 0.8333, 0.6667, 0.2209], ["Si", 0.8333, 0.1667, 0.2209], ["C", 0.1667, 0.6667, 0.2348], ["C", 0.3333, 0.0, 0.2348], ["C", 0.1667, 0.1667, 0.2348], ["C", 0.3333, 0.5, 0.2348], ["C", 0.5, 0.8333, 0.2348], ["C", 0.5, 0.3333, 0.2348], ["C", 0.6667, 0.6667, 0.2348], ["C", 0.8333, 0.0, 0.2348], ["C", 0.6667, 0.1667, 0.2348], ["C", 0.8333, 0.5, 0.2348], ["C", 0.0, 0.8333, 0.2348], ["C", 0.0, 0.3333, 0.2348], ["H", 0.1667, 0.6667, 0.2582], ["H", 0.3333, 0.0, 0.2582], ["H", 0.1667, 0.1667, 0.2582], ["H", 0.3333, 0.5, 0.2582], ["H", 0.5, 0.8333, 0.2582], ["H", 0.5, 0.3333, 0.2582], ["H", 0.6667, 0.6667, 0.2582], ["H", 0.8333, 0.0, 0.2582], ["H", 0.6667, 0.1667, 0.2582], ["H", 0.8333, 0.5, 0.2582], ["H", 0.0, 0.8333, 0.2582], ["H", 0.0, 0.3333, 0.2582], ["Mg", 0.6494, 0.502, 0.9384], ["Mg", 0.6172, 0.8754, 0.7102], ["O", 0.5433, 0.5394, 0.7333], ["O", 0.4203, 0.3229, 0.6911], ["O", 0.0384, 0.2739, 0.8659], ["O", 0.9723, 0.685, 0.7341], ["O", 0.0428, 0.0667, 0.7363], ["P", 0.653, 0.6948, 0.743], ["O", 0.4894, 0.0125, 0.964], ["O", 0.7494, 0.7874, 0.7177], ["Mg", 0.7047, 0.1949, 0.7322], ["Mg", 0.5145, 0.7026, 0.9404], ["O", 0.3975, 0.8411, 0.7918], ["O", 0.775, 0.0958, 0.8395], ["O", 0.3154, 0.3272, 0.7609], ["O", 0.4001, 0.0239, 0.689], ["O", 0.2785, 0.2728, 0.8123], ["O", 0.3311, 0.657, 0.963], ["O", 0.6513, 0.3411, 0.6362], ["Mg", 0.1647, 0.1653, 0.9409], ["O", 0.052, 0.2963, 0.7514], ["Mg", 0.0242, 0.9873, 0.8859], ["O", 0.2182, 0.0734, 0.909], ["O", 0.5126, 0.0904, 0.9107], ["O", 0.0846, 0.2584, 0.6986], ["O", 0.7, 0.1602, 0.7765], ["Mg", 0.1094, 0.7224, 0.8813], ["O", 0.6914, 0.2199, 0.6798], ["O", 0.4536, 0.536, 0.7993], ["P", 0.4197, 0.5975, 0.6598], ["Mg", 0.0789, 0.4151, 0.6689], ["O", 0.8158, 0.646, 0.6367], ["O", 0.9931, 0.4878, 0.6382], ["O", 0.817, 0.1717, 0.6372], ["O", 0.1222, 0.8911, 0.8623], ["O", 0.1714, 0.5043, 0.8151], ["Mg", 0.3108, 0.032, 0.8766], ["O", 0.5912, 0.6182, 0.9121], ["O", 0.819, 0.1499, 0.9626], ["O", 0.865, 0.6633, 0.9635], ["Mg", 0.8357, 0.9845, 0.9393], ["O", 0.9745, 0.1492, 0.804], ["O", 0.6857, 0.9859, 0.676], ["O", 0.2943, 0.4963, 0.6803], ["O", 0.9917, 0.5092, 0.6973], ["P", 0.848, 0.0266, 0.8241], ["O", 0.697, 0.8274, 0.6355], ["O", 0.7778, 0.5891, 0.8885], ["Mg", 0.9257, 0.7024, 0.7776], ["O", 0.3542, 0.6684, 0.639], ["O", 0.4758, 0.5174, 0.6388], ["O", 0.1665, 0.043, 0.6804], ["Mg", 0.2442, 0.8717, 0.7792], ["O", 0.8159, 0.2194, 0.8987], ["O", 0.0909, 0.9222, 0.7877], ["P", 0.9997, 0.1812, 0.7268], ["O", 0.1706, 0.3298, 0.9643], ["P", 0.4206, 0.0337, 0.7215], ["Mg", 0.8254, 0.4867, 0.6572], ["Mg", 0.6807, 0.1672, 0.864], ["O", 0.6738, 0.3469, 0.9613], ["O", 0.7702, 0.5309, 0.6967], ["Mg", 0.2428, 0.2475, 0.6657], ["O", 0.5301, 0.353, 0.7904], ["O", 0.0175, 0.6693, 0.9198], ["O", 0.0003, 0.0041, 0.964], ["Mg", 0.1335, 0.3104, 0.8298], ["P", 0.8936, 0.5383, 0.717], ["O", 0.5397, 0.6956, 0.6803], ["P", 0.0738, 0.9266, 0.6584], ["P", 0.0483, 0.5443, 0.8163], ["O", 0.6649, 0.3141, 0.8442], ["O", 0.9333, 0.9785, 0.844], ["P", 0.9788, 0.2647, 0.8965], ["O", 0.3194, 0.1574, 0.9647], ["O", 0.5127, 0.1922, 0.7327], ["Mg", 0.1622, 0.4876, 0.9463], ["Mg", 0.4837, 0.2075, 0.6646], ["O", 0.5208, 0.9713, 0.731], ["Mg", 0.7964, 0.5162, 0.8497], ["Mg", 0.7478, 0.7391, 0.6675], ["Mg", 0.0119, 0.8581, 0.8274], ["O", 0.008, 0.9924, 0.6367], ["O", 0.1496, 0.3224, 0.6376], ["Mg", 0.3295, 0.0168, 0.9389], ["O", 0.0262, 0.5774, 0.8483], ["O", 0.5131, 0.519, 0.9641], ["Mg", 0.3383, 0.4064, 0.7181], ["O", 0.5492, 0.8681, 0.9108], ["O", 0.2726, 0.9532, 0.7381], ["P", 0.4008, 0.3742, 0.7902], ["O", 0.8467, 0.665, 0.8192], ["O", 0.6782, 0.8371, 0.9641], ["O", 0.0913, 0.6703, 0.795], ["O", 0.5421, 0.0398, 0.6385], ["Mg", 0.1291, 0.1217, 0.777], ["O", 0.8349, 0.1116, 0.7251], ["O", 0.8277, 0.8423, 0.9021], ["O", 0.7395, 0.9026, 0.8043], ["Mg", 0.3548, 0.6487, 0.7941], ["Mg", 0.9055, 0.2623, 0.7802], ["P", 0.0095, 0.6744, 0.9518], ["Mg", 0.5896, 0.9466, 0.7759], ["Mg", 0.5846, 0.3904, 0.718], ["O", 0.7384, 0.6872, 0.7691], ["Mg", 0.6696, 0.1709, 0.9414], ["O", 0.3343, 0.181, 0.6361], ["O", 0.9943, 0.1411, 0.9125], ["O", 0.4816, 0.9744, 0.8647], ["P", 0.6843, 0.1028, 0.6591], ["P", 0.4674, 0.9346, 0.8975], ["O", 0.6577, 0.701, 0.8586], ["Mg", 0.6625, 0.2866, 0.8023], ["O", 0.013, 0.538, 0.9652], ["O", 0.9595, 0.8139, 0.6788], ["O", 0.1428, 0.8133, 0.9651], ["O", 0.564, 0.7678, 0.7524], ["Mg", 0.6775, 0.6885, 0.8135], ["O", 0.1502, 0.8609, 0.6393], ["O", 0.807, 0.4145, 0.7393], ["O", 0.9083, 0.4127, 0.8054], ["Mg", 0.0706, 0.9069, 0.7178], ["O", 0.0705, 0.4121, 0.9109], ["O", 0.3012, 0.8476, 0.904], ["P", 0.7136, 0.6925, 0.8886]]}, "structure_after_r2scan": {"lattice_angstrom": [[9.228, 5.328, 0.0], [-9.228, 5.328, 0.0], [0.0, 0.0, 45.585]], "sites_fractional": [["Si", 0.9951, 0.4955, 0.602], ["Si", 0.1613, 0.8348, 0.6018], ["Si", 0.9985, 0.9975, 0.5997], ["Si", 0.1601, 0.3283, 0.601], ["Si", 0.3335, 0.6658, 0.6011], ["Si", 0.3322, 0.1694, 0.6011], ["Si", 0.4932, 0.5013, 0.6009], ["Si", 0.6704, 0.8317, 0.6013], ["Si", 0.5077, 0.0041, 0.602], ["Si", 0.6616, 0.3353, 0.6016], ["Si", 0.8239, 0.6595, 0.6018], ["Si", 0.831, 0.1672, 0.6002], ["C", 0.1655, 0.6678, 0.5898], ["C", 0.3347, 0.9995, 0.5895], ["C", 0.1643, 0.1642, 0.5869], ["C", 0.3276, 0.4984, 0.5871], ["C", 0.5006, 0.834, 0.5887], ["C", 0.4967, 0.3361, 0.5873], ["C", 0.6616, 0.6627, 0.5868], ["C", 0.8342, 0.0021, 0.5873], ["C", 0.6659, 0.1691, 0.5871], ["C", 0.8313, 0.4983, 0.5874], ["C", 0.9946, 0.8293, 0.5873], ["C", 0.9969, 0.3319, 0.5871], ["Si", 0.1664, 0.667, 0.5467], ["Si", 0.3339, 0.9996, 0.5467], ["Si", 0.1662, 0.1664, 0.5458], ["Si", 0.3325, 0.4996, 0.5459], ["Si", 0.5001, 0.8335, 0.5465], ["Si", 0.4997, 0.3346, 0.5461], ["Si", 0.6655, 0.6652, 0.5459], ["Si", 0.8339, 0.0006, 0.5459], ["Si", 0.6666, 0.1673, 0.5459], ["Si", 0.8327, 0.4994, 0.5463], ["Si", 0.9987, 0.832, 0.546], ["Si", 0.999, 0.3327, 0.5459], ["C", 0.1667, 0.5, 0.5322], ["C", 0.3333, 0.8333, 0.5322], ["C", 0.1667, 1.0, 0.5322], ["C", 0.3333, 0.3333, 0.5322], ["C", 0.5, 0.6667, 0.5322], ["C", 0.5, 0.1667, 0.5322], ["C", 0.6667, 0.5, 0.5322], ["C", 0.8333, 0.8333, 0.5322], ["C", 0.6667, 1.0, 0.5322], ["C", 0.8333, 0.3333, 0.5322], ["C", 0.0, 0.6667, 0.5322], ["C", 0.0, 0.1667, 0.5322], ["Si", 0.1667, 0.5, 0.4907], ["Si", 0.3333, 0.8333, 0.4907], ["Si", 0.1667, 1.0, 0.4907], ["Si", 0.3333, 0.3333, 0.4907], ["Si", 0.5, 0.6667, 0.4907], ["Si", 0.5, 0.1667, 0.4907], ["Si", 0.6667, 0.5, 0.4907], ["Si", 0.8333, 0.8333, 0.4907], ["Si", 0.6667, 1.0, 0.4907], ["Si", 0.8333, 0.3333, 0.4907], ["Si", 0.0, 0.6667, 0.4907], ["Si", 0.0, 0.1667, 0.4907], ["C", 0.1667, 0.6667, 0.4769], ["C", 0.3333, 0.0, 0.4769], ["C", 0.1667, 0.1667, 0.4769], ["C", 0.3333, 0.5, 0.4769], ["C", 0.5, 0.8333, 0.4769], ["C", 0.5, 0.3333, 0.4769], ["C", 0.6667, 0.6667, 0.4769], ["C", 0.8333, 0.0, 0.4769], ["C", 0.6667, 0.1667, 0.4769], ["C", 0.8333, 0.5, 0.4769], ["C", 0.0, 0.8333, 0.4769], ["C", 0.0, 0.3333, 0.4769], ["Si", 0.1667, 0.6667, 0.4355], ["Si", 0.3333, 0.0, 0.4355], ["Si", 0.1667, 0.1667, 0.4355], ["Si", 0.3333, 0.5, 0.4355], ["Si", 0.5, 0.8333, 0.4355], ["Si", 0.5, 0.3333, 0.4355], ["Si", 0.6667, 0.6667, 0.4355], ["Si", 0.8333, 0.0, 0.4355], ["Si", 0.6667, 0.1667, 0.4355], ["Si", 0.8333, 0.5, 0.4355], ["Si", 0.0, 0.8333, 0.4355], ["Si", 0.0, 0.3333, 0.4355], ["C", 1.0, 0.5, 0.4218], ["C", 0.1667, 0.8333, 0.4218], ["C", 0.0, 0.0, 0.4218], ["C", 0.1667, 0.3333, 0.4218], ["C", 0.3333, 0.6667, 0.4218], ["C", 0.3333, 0.1667, 0.4218], ["C", 0.5, 0.5, 0.4218], ["C", 0.6667, 0.8333, 0.4218], ["C", 0.5, 1.0, 0.4218], ["C", 0.6667, 0.3333, 0.4218], ["C", 0.8333, 0.6667, 0.4218], ["C", 0.8333, 0.1667, 0.4218], ["Si", 1.0, 0.5, 0.3802], ["Si", 0.1667, 0.8333, 0.3802], ["Si", 0.0, 0.0, 0.3802], ["Si", 0.1667, 0.3333, 0.3802], ["Si", 0.3333, 0.6667, 0.3802], ["Si", 0.3333, 0.1667, 0.3802], ["Si", 0.5, 0.5, 0.3802], ["Si", 0.6667, 0.8333, 0.3802], ["Si", 0.5, 1.0, 0.3802], ["Si", 0.6667, 0.3333, 0.3802], ["Si", 0.8333, 0.6667, 0.3802], ["Si", 0.8333, 0.1667, 0.3802], ["C", 0.1667, 0.6667, 0.3664], ["C", 0.3333, 0.0, 0.3664], ["C", 0.1667, 0.1667, 0.3664], ["C", 0.3333, 0.5, 0.3664], ["C", 0.5, 0.8333, 0.3664], ["C", 0.5, 0.3333, 0.3664], ["C", 0.6667, 0.6667, 0.3664], ["C", 0.8333, 0.0, 0.3664], ["C", 0.6667, 0.1667, 0.3664], ["C", 0.8333, 0.5, 0.3664], ["C", 0.0, 0.8333, 0.3664], ["C", 0.0, 0.3333, 0.3664], ["H", 0.1667, 0.6667, 0.3429], ["H", 0.3333, 0.0, 0.3429], ["H", 0.1667, 0.1667, 0.3429], ["H", 0.3333, 0.5, 0.3429], ["H", 0.5, 0.8333, 0.3429], ["H", 0.5, 0.3333, 0.3429], ["H", 0.6667, 0.6667, 0.3429], ["H", 0.8333, 0.0, 0.3429], ["H", 0.6667, 0.1667, 0.3429], ["H", 0.8333, 0.5, 0.3429], ["H", 0.0, 0.8333, 0.3429], ["H", 0.0, 0.3333, 0.3429], ["Si", 0.0019, 0.5017, 0.0033], ["Si", 0.1677, 0.8333, 0.0032], ["Si", 0.0024, 0.0025, 0.9994], ["Si", 0.1707, 0.3317, 0.9997], ["Si", 0.3384, 0.6661, 0.9987], ["Si", 0.3331, 0.166, 0.9996], ["Si", 0.501, 0.5011, 0.999], ["Si", 0.6723, 0.8362, 0.9988], ["Si", 0.4994, 0.0001, 0.9991], ["Si", 0.6665, 0.3324, 0.9984], ["Si", 0.8376, 0.6677, 0.0025], ["Si", 0.8318, 0.1625, 0.9982], ["C", 0.171, 0.6674, 0.0144], ["C", 0.3333, 0.9992, 0.014], ["C", 0.168, 0.1664, 0.0142], ["C", 0.3353, 0.5002, 0.0136], ["C", 0.5027, 0.8337, 0.0126], ["C", 0.5015, 0.3339, 0.0127], ["C", 0.6701, 0.6675, 0.0132], ["C", 0.8359, 0.0008, 0.0137], ["C", 0.6678, 0.1674, 0.0129], ["C", 0.8333, 0.4989, 0.0141], ["C", 0.0015, 0.8346, 0.0143], ["C", 0.0007, 0.3328, 0.0124], ["Si", 0.1685, 0.6669, 0.0558], ["Si", 0.3334, 1.0, 0.0554], ["Si", 0.1669, 0.1668, 0.0551], ["Si", 0.3339, 0.4999, 0.0549], ["Si", 0.5006, 0.8333, 0.0545], ["Si", 0.5, 0.3332, 0.0546], ["Si", 0.6672, 0.6669, 0.055], ["Si", 0.8335, 0.0003, 0.0549], ["Si", 0.6667, 0.1667, 0.0545], ["Si", 0.8323, 0.4989, 0.0557], ["Si", 0.9999, 0.8341, 0.0558], ["Si", 0.9998, 0.3325, 0.0549], ["C", 0.1667, 0.5, 0.0689], ["C", 0.3333, 0.8333, 0.0689], ["C", 0.1667, 1.0, 0.0689], ["C", 0.3333, 0.3333, 0.0689], ["C", 0.5, 0.6667, 0.0689], ["C", 0.5, 0.1667, 0.0689], ["C", 0.6667, 0.5, 0.0689], ["C", 0.8333, 0.8333, 0.0689], ["C", 0.6667, 1.0, 0.0689], ["C", 0.8333, 0.3333, 0.0689], ["C", 0.0, 0.6667, 0.0689], ["C", 0.0, 0.1667, 0.0689], ["Si", 0.1667, 0.5, 0.1105], ["Si", 0.3333, 0.8333, 0.1105], ["Si", 0.1667, 1.0, 0.1105], ["Si", 0.3333, 0.3333, 0.1105], ["Si", 0.5, 0.6667, 0.1105], ["Si", 0.5, 0.1667, 0.1105], ["Si", 0.6667, 0.5, 0.1105], ["Si", 0.8333, 0.8333, 0.1105], ["Si", 0.6667, 1.0, 0.1105], ["Si", 0.8333, 0.3333, 0.1105], ["Si", 0.0, 0.6667, 0.1105], ["Si", 0.0, 0.1667, 0.1105], ["C", 0.1667, 0.6667, 0.1243], ["C", 0.3333, 0.0, 0.1243], ["C", 0.1667, 0.1667, 0.1243], ["C", 0.3333, 0.5, 0.1243], ["C", 0.5, 0.8333, 0.1243], ["C", 0.5, 0.3333, 0.1243], ["C", 0.6667, 0.6667, 0.1243], ["C", 0.8333, 0.0, 0.1243], ["C", 0.6667, 0.1667, 0.1243], ["C", 0.8333, 0.5, 0.1243], ["C", 0.0, 0.8333, 0.1243], ["C", 0.0, 0.3333, 0.1243], ["Si", 0.1667, 0.6667, 0.1657], ["Si", 0.3333, 0.0, 0.1657], ["Si", 0.1667, 0.1667, 0.1657], ["Si", 0.3333, 0.5, 0.1657], ["Si", 0.5, 0.8333, 0.1657], ["Si", 0.5, 0.3333, 0.1657], ["Si", 0.6667, 0.6667, 0.1657], ["Si", 0.8333, 0.0, 0.1657], ["Si", 0.6667, 0.1667, 0.1657], ["Si", 0.8333, 0.5, 0.1657], ["Si", 0.0, 0.8333, 0.1657], ["Si", 0.0, 0.3333, 0.1657], ["C", 1.0, 0.5, 0.1794], ["C", 0.1667, 0.8333, 0.1794], ["C", 0.0, 0.0, 0.1794], ["C", 0.1667, 0.3333, 0.1794], ["C", 0.3333, 0.6667, 0.1794], ["C", 0.3333, 0.1667, 0.1794], ["C", 0.5, 0.5, 0.1794], ["C", 0.6667, 0.8333, 0.1794], ["C", 0.5, 1.0, 0.1794], ["C", 0.6667, 0.3333, 0.1794], ["C", 0.8333, 0.6667, 0.1794], ["C", 0.8333, 0.1667, 0.1794], ["Si", 1.0, 0.5, 0.2209], ["Si", 0.1667, 0.8333, 0.2209], ["Si", 0.0, 0.0, 0.2209], ["Si", 0.1667, 0.3333, 0.2209], ["Si", 0.3333, 0.6667, 0.2209], ["Si", 0.3333, 0.1667, 0.2209], ["Si", 0.5, 0.5, 0.2209], ["Si", 0.6667, 0.8333, 0.2209], ["Si", 0.5, 1.0, 0.2209], ["Si", 0.6667, 0.3333, 0.2209], ["Si", 0.8333, 0.6667, 0.2209], ["Si", 0.8333, 0.1667, 0.2209], ["C", 0.1667, 0.6667, 0.2348], ["C", 0.3333, 0.0, 0.2348], ["C", 0.1667, 0.1667, 0.2348], ["C", 0.3333, 0.5, 0.2348], ["C", 0.5, 0.8333, 0.2348], ["C", 0.5, 0.3333, 0.2348], ["C", 0.6667, 0.6667, 0.2348], ["C", 0.8333, 0.0, 0.2348], ["C", 0.6667, 0.1667, 0.2348], ["C", 0.8333, 0.5, 0.2348], ["C", 0.0, 0.8333, 0.2348], ["C", 0.0, 0.3333, 0.2348], ["H", 0.1667, 0.6667, 0.2582], ["H", 0.3333, 0.0, 0.2582], ["H", 0.1667, 0.1667, 0.2582], ["H", 0.3333, 0.5, 0.2582], ["H", 0.5, 0.8333, 0.2582], ["H", 0.5, 0.3333, 0.2582], ["H", 0.6667, 0.6667, 0.2582], ["H", 0.8333, 0.0, 0.2582], ["H", 0.6667, 0.1667, 0.2582], ["H", 0.8333, 0.5, 0.2582], ["H", 0.0, 0.8333, 0.2582], ["H", 0.0, 0.3333, 0.2582], ["Mg", 0.6575, 0.5, 0.9417], ["Mg", 0.5851, 0.8486, 0.7077], ["O", 0.5325, 0.5307, 0.7327], ["O", 0.4024, 0.3089, 0.6921], ["O", 0.0505, 0.2663, 0.8653], ["O", 0.9812, 0.6783, 0.733], ["O", 0.0579, 0.0697, 0.7335], ["P", 0.6437, 0.6856, 0.7424], ["O", 0.4905, 0.011, 0.964], ["O", 0.7308, 0.7804, 0.7164], ["Mg", 0.7083, 0.1893, 0.7297], ["Mg", 0.5232, 0.6951, 0.9392], ["O", 0.4061, 0.8414, 0.7911], ["O", 0.786, 0.1053, 0.8347], ["O", 0.3264, 0.3096, 0.7643], ["O", 0.404, 0.0167, 0.6883], ["O", 0.293, 0.2745, 0.8165], ["O", 0.3348, 0.6546, 0.9626], ["O", 0.65, 0.3365, 0.6369], ["Mg", 0.1701, 0.1647, 0.9409], ["O", 0.112, 0.3254, 0.7405], ["Mg", 0.0395, 0.0095, 0.8828], ["O", 0.2293, 0.0807, 0.9079], ["O", 0.5226, 0.0836, 0.9105], ["O", 0.0522, 0.2193, 0.6901], ["O", 0.7069, 0.1597, 0.7744], ["Mg", 0.0774, 0.7193, 0.8795], ["O", 0.6949, 0.2129, 0.6801], ["O", 0.467, 0.5314, 0.7993], ["P", 0.4057, 0.5834, 0.6591], ["Mg", 0.0698, 0.4018, 0.6662], ["O", 0.8076, 0.6422, 0.6371], ["O", 0.9861, 0.4817, 0.6373], ["O", 0.8198, 0.1654, 0.6374], ["O", 0.126, 0.9006, 0.8602], ["O", 0.188, 0.5098, 0.8125], ["Mg", 0.3143, 0.0278, 0.8756], ["O", 0.6347, 0.6184, 0.9112], ["O", 0.8208, 0.1481, 0.9626], ["O", 0.8668, 0.66, 0.9636], ["Mg", 0.8447, 0.9867, 0.9391], ["O", 0.985, 0.1582, 0.7981], ["O", 0.698, 0.9859, 0.6784], ["O", 0.2834, 0.4831, 0.6801], ["O", 0.0021, 0.5124, 0.6943], ["P", 0.8597, 0.037, 0.819], ["O", 0.6889, 0.8301, 0.6352], ["O", 0.8405, 0.6379, 0.8804], ["Mg", 0.9304, 0.6994, 0.7755], ["O", 0.3422, 0.6555, 0.6384], ["O", 0.4688, 0.5093, 0.6385], ["O", 0.1697, 0.029, 0.6796], ["Mg", 0.2504, 0.8662, 0.7785], ["O", 0.8273, 0.2162, 0.8973], ["O", 0.0965, 0.9187, 0.7853], ["P", 0.0171, 0.1836, 0.7226], ["O", 0.1719, 0.3293, 0.964], ["P", 0.4249, 0.0302, 0.7208], ["Mg", 0.8254, 0.4864, 0.658], ["Mg", 0.691, 0.1604, 0.8634], ["O", 0.676, 0.3431, 0.962], ["O", 0.7678, 0.5021, 0.701], ["Mg", 0.231, 0.2353, 0.6652], ["O", 0.5422, 0.3443, 0.7936], ["O", 0.0204, 0.6643, 0.9203], ["O", 0.0046, 0.0033, 0.964], ["Mg", 0.1374, 0.3121, 0.8277], ["P", 0.9082, 0.5271, 0.7176], ["O", 0.5263, 0.6881, 0.6788], ["P", 0.0694, 0.9152, 0.6581], ["P", 0.0609, 0.544, 0.8134], ["O", 0.6825, 0.3139, 0.8448], ["O", 0.9463, 0.9912, 0.8392], ["P", 0.9906, 0.2656, 0.8957], ["O", 0.3225, 0.1551, 0.9644], ["O", 0.5196, 0.1899, 0.7311], ["Mg", 0.165, 0.4876, 0.9455], ["Mg", 0.4787, 0.2004, 0.6643], ["O", 0.5233, 0.9659, 0.7303], ["Mg", 0.8101, 0.5168, 0.8456], ["Mg", 0.7443, 0.7499, 0.6667], ["Mg", 0.0167, 0.8607, 0.8251], ["O", 0.0072, 0.9861, 0.6368], ["O", 0.1496, 0.3189, 0.6361], ["Mg", 0.3351, 0.0167, 0.9379], ["O", 0.0365, 0.5806, 0.845], ["O", 0.5133, 0.5182, 0.9635], ["Mg", 0.3225, 0.3945, 0.7213], ["O", 0.5365, 0.8462, 0.9094], ["O", 0.2781, 0.9514, 0.7374], ["P", 0.4129, 0.3659, 0.7934], ["O", 0.8534, 0.6671, 0.8162], ["O", 0.682, 0.8362, 0.9633], ["O", 0.0967, 0.6658, 0.7914], ["O", 0.5472, 0.03, 0.6391], ["Mg", 0.1389, 0.1163, 0.7751], ["O", 0.8614, 0.1355, 0.7313], ["O", 0.8438, 0.8616, 0.8999], ["O", 0.7495, 0.9067, 0.8006], ["Mg", 0.3758, 0.6514, 0.7908], ["Mg", 0.9193, 0.2787, 0.7694], ["P", 0.0121, 0.6713, 0.9521], ["Mg", 0.5986, 0.9493, 0.7753], ["Mg", 0.569, 0.382, 0.7171], ["O", 0.7395, 0.681, 0.7665], ["Mg", 0.6694, 0.1667, 0.9424], ["O", 0.3318, 0.1766, 0.636], ["O", 0.0073, 0.1468, 0.9131], ["O", 0.4895, 0.9698, 0.864], ["P", 0.6892, 0.0956, 0.6596], ["P", 0.4667, 0.9266, 0.8967], ["O", 0.6682, 0.7064, 0.858], ["Mg", 0.6803, 0.2778, 0.8031], ["O", 0.0142, 0.5344, 0.9654], ["O", 0.9525, 0.8063, 0.6788], ["O", 0.1437, 0.8109, 0.9652], ["O", 0.5496, 0.751, 0.7536], ["Mg", 0.6849, 0.691, 0.8125], ["O", 0.1419, 0.8466, 0.6389], ["O", 0.8563, 0.4056, 0.7409], ["O", 0.9239, 0.4074, 0.8029], ["Mg", 0.0802, 0.9018, 0.7169], ["O", 0.0806, 0.4156, 0.9091], ["O", 0.3002, 0.8525, 0.9024], ["P", 0.7449, 0.7085, 0.8861]]}, "definitions": "The barrier for holes is the channel's valence edge less the insulator's, and that for electrons is the insulator's conduction edge less the channel's. By our own rule, the glass's valence edge passes over one filled level for every 20 anions, which in oxides usually puts it 0.2 to 0.7 eV under the highest, and with nitrogen can put it further. Its conduction edge passes over up to as many empty levels that are spread over fewer than ten atoms.", "run_times": ["r²SCAN and HSE06 on the channel's crystal (8 atoms): 8 s on 16 vCPUs (Intel Xeon).", "melt, quench and vibrations of the glass with PET-MAD, 6 runs (115 atoms): 2,301 to 2,423 s each on 4 vCPUs (AMD EPYC).", "r²SCAN relaxation of the glass in the DFT code, 6 runs (115 atoms): 158 to 1,501 s each on 16 vCPUs (Intel Xeon).", "levels of the glass in the DFT code, once with HSE06 and twice with dielectric-dependent PBE0, 6 runs (115 atoms): 297 to 558 s each on 16 vCPUs (Intel Xeon).", "melt and quench of the insulator on the channel with PET-MAD, 10 runs (293 atoms): 1,049 to 2,236 s each on 16 vCPUs (AMD EPYC).", "r²SCAN relaxation of the stack in the DFT code, 10 runs (389 atoms): 240 to 535 s each on 16 vCPUs (Intel Xeon)."]}